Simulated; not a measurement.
{"formula": "ScNi2RuB", "space_group": "P4/mmm", "property": "orbital make-up of the electronic states", "method": {"name": "r²SCAN, with Löwdin's projections of the states", "program": "our DFT code", "known_error": "In our tests on 61 crystals, our DFT code and VASP agreed within 0.05 eV on a centre and 1 point on a share nine times in ten, but another choice of orbitals often changes a share by 10 to 60% of itself, and typically moves a centre by 0.1 eV, or by 0.3 for an early metal's d and 0.7 for a metal's p."}, "notes": ["Our DFT code projects the states on free atoms' orbitals, made orthogonal by Löwdin's method, and our own script averages over energy, so counts and shares are approximate.", "A shell's centre is the mean energy of the middle 80% of its filled states, over all its element's atoms, and its marks are the means around their 10% and 90% points. Its count includes its share of the bonds, so a formally empty shell has one too.", "Energies are from the Fermi level, and states are counted down to −12 eV, or −17 for Sc 3d and B 2p. A shell may have gaps between its marks, so its centre is a mean and needn't be a level. Weight in a distant band can pull a mark far out, and the centre too.", "Densities of states are of both spins, and are converged to about 5%, except beside narrow peaks and in dips. Those at the Fermi level are averaged over about 0.1 eV, so beside a steep edge they take in its tail.", "The rest of the states lies in shells that aren't named, such as most elements' outer s, or in no orbital, as between the atoms. Most metals' empty p shells aren't projected on, so their neighbours' counts and shares take in part of that weight.", "The d shell of Sc is wide enough to take in part of the neighbours' states, so its weight in the filled states and at the Fermi level can be too high."], "structure": {"cell": {"a": 3.871, "c": 4.078}, "sites": [["Sc", "1a", 0, 0, 0], ["Ni", "2e", 0, 0.5, 0.5], ["Ru", "1c", 0.5, 0.5, 0], ["B", "1d", 0.5, 0.5, 0.5]], "relaxed_in": "r²SCAN", "starting_structure": "a calculated one from the Open Quantum Materials Database"}, "values": {"filled_shells": {"Sc 3d": {"electrons_per_atom": 1.8, "centre_eV": -2.55, "lower_mark_eV": -4.8, "upper_mark_eV": -1.1}, "Ni 3d": {"electrons_per_atom": 8.8, "centre_eV": -2.24, "lower_mark_eV": -4.1, "upper_mark_eV": -0.9}, "Ru 4d": {"electrons_per_atom": 7.5, "centre_eV": -2.69, "lower_mark_eV": -5.4, "upper_mark_eV": -0.9}, "B 2p": {"electrons_per_atom": 2.7, "centre_eV": -4.68, "lower_mark_eV": -6.3, "upper_mark_eV": -1.9}}, "states_at_the_fermi_level_per_eV_per_atom": 0.11, "mean_states_per_eV_per_atom_in_ranges_from_the_fermi_level": {"−1.5 to 0 eV": 1.01, "−0.3 to 0 eV": 0.099, "0 to 0.3 eV": 0.16, "0 to 1.5 eV": 0.45}, "shares_at_the_fermi_level_percent": {"Ni 3d": 53, "Ru 4d": 22, "B 2p": 7, "Sc 3d": 2, "the rest": 15}, "states_at_the_fermi_level_per_eV_per_atom_of_its_element": {"Sc 3d": 0.013, "Ni 3d": 0.15, "Ru 4d": 0.12, "B 2p": 0.041}}, "ground_state": {"method": "r²SCAN", "program": "our DFT code", "energy_above_hull_meV_per_atom": 30, "magnetic_order": "none"}, "notes_on_the_results": {"notes": ["Within 1.5 eV of the Fermi level the density of states, per eV and atom and averaged over about 0.1 eV, is highest (2.38) at −1.30 eV. Within 1.5 eV of the Fermi level it is lowest (0.079) at −0.05 eV."]}, "run_times": {"this_property": ["Our DFT code, r²SCAN single point with density of states (5 atoms, 9×9×9 k-mesh, 4,624-point k-mesh for the density of states): 22 s on 4 vCPUs (AMD EPYC)."]}}